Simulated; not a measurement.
{"formula": "K3Tl(SeO3)2", "space_group": "P-3", "property": "refractive index and optical absorption", "method": {"name": "r²SCAN by independent particles, moved to HSE06's gap, without excitons, local fields, phonons or spin–orbit coupling", "program": "dft", "known_error": "In our tests on 54 crystals with direct gaps over 1.2 eV, it missed the refractive index measured below the gap by 3% on average, while Abbe numbers were about a quarter too high, and absorption near the edge was often only half the measured."}, "notes": ["Local fields, which are strong in a molecule or a molecular ion, would lower the index most along its bonds, and can halve the birefringence. If p, d or f levels of Tl form a band edge, spin–orbit coupling mixes them, which can shrink the spread between polarisations.", "The onsets share the error of HSE06's gap. In our tests on 56 compounds of Tl, Pb or Bi, HSE06 without spin–orbit coupling missed the measured gap by 0.5 eV on average, and was usually too wide.", "Coordinates of k are in the reciprocal axes of the conventional cell.", "The remaining notes are on the crystal's structure and ground state.", "The gap in r²SCAN is typically 20 to 30% too narrow, by our tests.", "With spin–orbit coupling a gap in r²SCAN is usually too narrow, so it needn't be nearer the real one than the gap without."], "caution": "Some of these results are doubtful; see the notes after them.", "values": {"refractive_index_at_long_wavelengths": 1.79, "electronic_permittivity": 3.22, "refractive_index_at_589_nm": 1.84, "refractive_index_at_589_nm_by_polarisation": {"across c": 1.88, "along c": 1.76}, "birefringence_at_long_wavelengths": 0.109, "birefringence_at_589_nm": 0.123, "abbe_number": 25, "onset_of_direct_absorption_at_1_per_μm_eV": 4.58, "onset_above_band_gap_eV": 0.21, "onset_of_direct_absorption_at_10_per_μm_eV": 4.65, "direct_absorption_at_589_nm_per_μm": 0, "efficiency_of_an_ideal_solar_cell_0.5_μm_thick_by_direct_absorption_percent": 0.0}, "structure": {"cell": {"a": 6.2, "c": 6.997}, "sites": [["K", "1a", 0, 0, 0], ["K", "2d", "1/3", "2/3", 0.3663], ["Tl", "1b", 0, 0, 0.5], ["Se", "2d", "1/3", "2/3", 0.8471], ["O", "6g", 0.1207, 0.3943, 0.7427]], "relaxed_in": "r²SCAN", "starting_structure": "a calculated one, made by putting other elements into a structure from the Materials Project or the Crystallography Open Database and relaxing it with the learned potential PET-OMat"}, "ground_state": {"method": "r²SCAN", "program": "dft", "energy_above_hull_meV_per_atom": 19, "magnetic_order": "none"}, "notes_on_the_results": {"notes": ["Every transition is moved up by 0.74 eV, which makes the least direct gap 4.58 eV, as in HSE06. The band gap in HSE06 is 4.37 eV, and without phonons nothing is absorbed between the two.", "The transition across r²SCAN's least direct gap, at a point near k = (0.05, 0, 0.36), is allowed: its Kane energy 2|p|²/m is 1.71 eV, as a mean over polarisations (2.6 across c and 0.00 along c). Another strong transition lies only 0.07 eV higher, and isn't counted.", "Some polarisation reaches 1 per μm at 4.58 eV, and at 4.93 eV all of them do, a spread of 0.35 eV. By axis, it is first reached at 4.58 eV across c and 4.93 eV along c.", "Up to 12 eV, the mean ε₂, smoothed by 0.1 eV, has peaks of 3.6 at 6.1 eV, 3.1 at 6.9 eV, 2.2 at 9.0 eV and 3.0 at 10.4 eV.", "Spin–orbit coupling, which is left out, narrows the least direct gap by 0.50 eV, and may move the onsets by as much."]}, "run_times": {"this_property": ["HSE06 single point with band energies (12 atoms, 3×3×3 k-mesh, bands at 4 k-points): 18 s on 16 vCPUs (Intel Xeon).", "r²SCAN single point with independent-particle optics (12 atoms, 81 k-points, 100 bands, k·p interpolation between the k-points): 53 s on 4 vCPUs (Intel Xeon).", "r²SCAN single point with independent-particle optics (12 atoms, 81 k-points, 1 k-point for the optics, 25 empty bands): 17 s on 4 vCPUs (Intel Xeon).", "Together these used 9.5 vCPU-minutes."]}}